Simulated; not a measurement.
{"formula": "Ti4Mn2Ga3C3", "space_group": "C2/c", "property": "relaxed structure and formation energy", "method": {"name": "r²SCAN", "program": "dft", "known_error": "On magnetic metals in our tests, it missed measured formation enthalpies by 0.08 eV per atom and volumes by 2% on average. Its competing phases and elements may have used any of our builds. Put on one zero, their energies agreed within 0.13 meV per atom in nine of ten, but about one magnetic run in fifty ended in another state."}, "notes": ["A learned potential took the relaxation's first steps, and DFT finished it. No distortion of lower symmetry was looked for, except any that an order of spins or orbitals brings, so the crystal may be unstable against one.", "The hull is built from a list of measured and predicted phases of these elements, in the same method. Most of those were relaxed by a learned potential and then loosely by DFT, which in a few left the potential's cell as it was.", "In our tests the cohesive energies of 22 transition metals missed by 0.4 eV per atom on average, and a compound carries its elements' errors in proportion.", "The states at the Fermi level are averaged over about 0.1 eV.", "A label such as Ti1 counts that element's sites, in the structure's order.", "Our list of phases has no other structure of this formula, so none was compared.", "r²SCAN can give a metal moments that are too large, or that the real one lacks, and can choose the wrong order."], "structure": {"cell": {"a": 9.094, "b": 5.216, "c": 13.369, "beta": 103.2}, "sites": [["Ti", "8f", 0.1131, 0.0849, 0.088], ["Ti", "8f", 0.2207, 0.0823, 0.4119], ["Mn", "8f", 0.0538, 0.4175, 0.9148], ["Ga", "4e", 0, 0.8949, 0.25], ["Ga", "8f", 0.1557, 0.4276, 0.2497], ["C", "4c", 0.25, 0.25, 0], ["C", "8f", 0.0834, 0.2499, 0.5]], "relaxed_in": "r²SCAN", "before_relaxation": {"source": "a calculated one from the Open Quantum Materials Database", "space_group": "C2/c", "cell": {"a": 9.012, "b": 5.203, "c": 13.208, "beta": 103.06}, "sites": [["Ti", "8f", 0.1145, 0.0821, 0.0905], ["Ti", "8f", 0.2187, 0.0825, 0.4096], ["Mn", "8f", 0.0555, 0.4184, 0.9213], ["Ga", "4e", 0, 0.8823, 0.25], ["Ga", "8f", 0.1507, 0.4322, 0.2499], ["C", "4c", 0.25, 0.25, 0], ["C", "8f", 0.0817, 0.2548, 0.5]]}}, "values": {"formation_energy_eV_per_atom": -0.606, "energy_above_hull_meV_per_atom": 100, "cohesive_energy_eV_per_atom": 5.32, "band_gap_eV": 0.0, "states_at_fermi_level_per_eV_per_atom": 0.4, "unenhanced_sommerfeld_coefficient_mJ_per_K2_per_mol_of_atoms": 0.94, "density_g_per_cm3": 5.88, "volume_Å3_per_atom": 12.86, "magnetic_order": "ferromagnetic", "kind_of_order_is_decided_in_this_method": true, "net_moment_μB_per_formula_unit": 5.14, "dimensions_of_bonding": 3, "is_polar": false, "nearest_neighbours_Å": {"Mn–C": 2.06, "Ti–C": 2.08, "Mn–Ga": 2.68}, "neighbours": {"Ti1 and Ti2": "3 C at 2.08 to 2.09 Å, 3 Ga at 2.76 to 2.78 Å, 4 Mn at 2.84 to 3.04 Å and 5 Ti at 2.88 to 3.04 Å", "Mn": "3 C (2 at 2.06 and 1 at 2.08 Å), 3 Ga (1 at 2.68, 1 at 2.69 and 1 at 2.71 Å), 1 Mn at 2.81 Å and 8 Ti at 2.84 to 3.04 Å", "Ga1 and Ga2": "2 Mn at 2.68 to 2.71 Å, 4 Ti at 2.76 to 2.78 Å and 6 Ga at 2.82 to 3.13 Å [anticuboctahedron]", "C1": "2 Mn at 2.08 Å and 4 Ti at 2.08 Å [CMn₂Ti₄ octahedron, angles 86 to 94°]", "C2": "2 Mn at 2.06 Å and 4 Ti at 2.09 Å [CMn₂Ti₄ octahedron, angles 86 to 93°]"}, "lowest_mixture_of_other_formulas": [{"formula": "Ti4GaC3", "space_group": "P6_3/mmc", "share_of_atoms": 0.667, "formation_energy_eV_per_atom": -0.942, "structure_is_from": "the Materials Project"}, {"formula": "MnGa", "space_group": "P4/mmm", "share_of_atoms": 0.333, "formation_energy_eV_per_atom": -0.236, "structure_is_from": "the Materials Project"}], "energy_above_that_mixture_meV_per_atom": 100}, "notes_on_the_results": {"notes": ["Through its 3 C, each Ti shares edges with 2 Ti and 1 Mn, and corners with 5 Ti (Ti–C–Ti 92 to 180°) and 4 Mn. Through its 3 C, Mn shares edges with 2 Ti and 1 Mn, and corners with 8 Ti and 1 Mn (Mn–C–Mn 180°). That count leaves out Ga.", "The formation energy is relative to ω-Ti (lower in r²SCAN than its usual form), antiferromagnetic δ-Mn (lower in r²SCAN than its usual form), α-Ga and graphite."]}, "run_times": {"relaxation_and_ground_state": ["The learned potential PET-OMat, first guess at the structure, which DFT may not use (24 atoms): 9 s on 4 vCPUs (AMD EPYC).", "r²SCAN single point (24 atoms, 36 k-points, spin-polarised): 51 s on 4 vCPUs (Intel Xeon).", "r²SCAN single point, 16 runs: from 19 s (24 atoms, 192 k-points, light settings) to 2.1 min (48 atoms, 96 k-points, spin-polarised, light settings) on 16 vCPUs (Intel Xeon), summing to 18 min.", "r²SCAN relaxation, 6 runs: from 52 s (24 atoms, 144 k-points, spin-polarised, 6 steps) to 5.1 min (96 atoms, 36 k-points, spin-polarised, 5 steps) on 16 vCPUs (Intel Xeon), summing to 15 min.", "r²SCAN single point with band energies (24 atoms, 300 k-points, bands at 234 k-points, spin-polarised): 3.8 min on 16 vCPUs (Intel Xeon).", "Together these used 9.9 vCPU-hours."]}}